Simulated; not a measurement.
{"formula": "Cs4AgBr3", "space_group": "Cmmm", "property": "spin–orbit splittings at the band edges", "method": {"name": "r²SCAN with spin–orbit coupling", "program": "dft", "known_error": "In our tests on 11 semiconductors with no atom heavier than tellurium, r²SCAN's split-off energies were typically 5% under the measured ones (in Carrier and Wei, arXiv:cond-mat/0403409), while its gaps are usually too narrow, and its spin splittings have had only one test against measurement (Sakano et al., arXiv:1205.3005)."}, "notes": ["The bands, and so the gap, were made self-consistent with spin–orbit coupling, with no atom moved.", "The crystal has an inversion, which with time reversal keeps every level twofold, so no band's spins are split.", "Coordinates of k are in the reciprocal axes of the conventional cell.", "The remaining notes are on the crystal's structure and ground state.", "r²SCAN+rVV10 puts Cu's and Ag's filled d levels too high, so such a compound's gap is typically 1 to 2 eV too narrow, and can close."], "values": {"r²SCAN_gap_without_the_coupling_eV": 2.41, "r²SCAN_gap_with_the_coupling_eV": 2.4, "valence_top_at": "zone-boundary point k = (0.5, 0.5, 0.5)", "conduction_bottom_at": "zone-boundary point k = (0.5, 0.5, 0)", "valence_spin_splitting_meV": 0, "valence_spin_splitting_coefficient_α_eV_Å": 0, "conduction_spin_splitting_meV": 0, "conduction_spin_splitting_coefficient_α_eV_Å": 0}, "structure": {"cell": {"a": 10.33, "b": 14.549, "c": 5.127}, "sites": [["Cs", "4g", 0.2434, 0, 0], ["Cs", "4j", 0, 0.2474, 0.5], ["Ag", "2c", 0.5, 0, 0.5], ["Br", "2d", 0, 0, 0.5], ["Br", "4e", 0.25, 0.25, 0]], "relaxed_in": "r²SCAN+rVV10", "starting_structure": "a calculated one from the Alexandria database"}, "ground_state": {"method": "r²SCAN+rVV10", "program": "dft", "energy_above_hull_meV_per_atom": 96, "magnetic_order": "none"}, "notes_on_the_results": {"notes": ["Without the coupling, neither edge is a threefold level that lies clear of the other bands, so no split-off energy is given."]}, "run_times": {"this_property": ["r²SCAN single point, 2 runs (8 atoms): 13 s (32 k-points) and 15 s (120 k-points) on 4 vCPUs (Intel Xeon).", "r²SCAN single point with band energies, 2 runs (8 atoms, 32 k-points): 12 s (bands at 22 k-points) and 14 s (bands at 35 k-points) on 4 vCPUs (Intel Xeon).", "r²SCAN+SOC single point with band energies (8 atoms, 32 k-points, with a search for the band edges over many further k-points): 9 s on 16 vCPUs (Intel Xeon).", "Together these used 6.0 vCPU-minutes."]}}